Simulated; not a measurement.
{"material": "Nb(110) on CaO(110) (rock salt structure)", "family": "metal films on oxides and halides", "design": {"metal": "Nb(110)", "substrate": "CaO(110)"}, "interface": "Nb(110) on CaO(110) (rock salt structure)", "metal_structure": "bcc", "model": "A clean film on a clean face, at 0 K. It is strained to a common cell with at least six of its atoms to a layer, and never to a smaller one or a multiple of that, even where the two lattices match, so it usually meets the face at many different sites. The work of adhesion is the work to part them, or twice the metal's surface energy if that is less. The contact angle follows from it by the Young–Dupré equation.", "method": "r²SCAN+rVV10 with PAW at 450 eV, in the DFT code. The learned potential PET-MAD searched for the face's reconstruction and the film's placing, and DFT relaxed the lowest that it found, with the ceramic's lower half held and the film's outer layers rigid. There is no dipole correction. Each material's crystal and surface energy, and an insulator's band edges, were calculated once beforehand, and aren't among this design's timed runs.", "check_against_measurements": {"summary": "The work of adhesion was compared with published wetting, mostly read at second hand (Harding 1970, Ogino 1973, Li 1992, Gladkikh 2015, and others). Nearly all is of liquid drops, whose works were divided by 0.78, the median ratio of the liquids' measured tensions to the calculated surface energies. On 46 pairs, changes were 0.73 J/m² off, against 0.84 for predicting none, but changes of substrate alone were no better than predicting none, and Fe, Co and Ni on silica came out about 1 J/m² too low. So the least change is supported only for a change of metal. A single contact angle, fitted to all pairs, does better, at 0.60. Pairs that reacted in the laboratory were left out, though some are allowed here, such as Ti on MgO. The angle was not scored, and the height and the barrier are unchecked. Three pairs that were found later, on Y₂O₃ and BaTiO₃, were missed by 0.4 to 0.6 J/m², and leave those figures nearly as they are. Only 16 of the listed crystals were compared, so the rest are unchecked, as are films of Sb, Bi and compounds.", "properties": {"work of adhesion": {"bar": "missed, with an error in a change of 0.73 J/m² where at most 0.45 was allowed, and 73% of signs right where 80% were needed", "least_change_taken_as_resolved": "0.8 J/m²"}}, "failed": {"a work of adhesion's change between two substrates": "an error in a change of 0.68 J/m², against a bar of 0.45 and 0.60 for predicting no change"}}, "known_limit": "The work to part is the strained film's, while the metal's surface energy is the unstrained one. The contact angle, the cap on the work of adhesion and any interface energy therefore mix the two, and may be biased where the strain changes the film's area by over 5%, as it does in this cell. The size of that bias wasn't calculated.", "work_of_adhesion_J_per_m2": 2.17, "work_to_part_J_per_m2": 2.17, "work_to_part_before_sides_relax_J_per_m2": 3.11, "work_to_part_by_PET_MAD_J_per_m2": 1.88, "given_back_as_sides_relax_J_per_m2": {"film": 0.83, "ceramic": 0.11}, "contact_angle_degrees": 97, "metal_surface_energy_J_per_m2": 2.48, "ceramic_surface_energy_mean_of_both_faces_J_per_m2": 1.89, "first_layer_above_highest_ceramic_atom_angstrom": 2.38, "first_layer_to_nearest_ceramic_atom": {"Nb–Ca": {"least_angstrom": 3.09, "mean_angstrom": 3.16, "film_atoms": 6, "film_atoms_near_the_least": 6, "near_means_within_angstrom": 0.35}, "Nb–O": {"least_angstrom": 2.06, "mean_angstrom": 2.93, "film_atoms": 6, "film_atoms_near_the_least": 3, "near_means_within_angstrom": 0.35}}, "in_the_top_angstrom_of_a_cell_of_the_bare_face": "1 Ca and 1 O", "area_angstrom2": 48.5, "film_principal_strains": [0.0256, 0.0256], "angle_as_laid_between_film_shortest_in_plane_bond_and_face_shortest_repeat_degrees": 15.8, "k_mesh": [4, 3, 1], "electron_barrier_with_HSE06_edges_eV": 1.28, "ceramic_HSE06_gap_on_its_mesh_eV": 5.31, "barrier_range_over_the_middle_atoms_eV": 0.47, "barrier_definition": "The bulk's HSE06 conduction edge, lined up on the electrostatic potential at the slab's middle atoms, less the slab's r²SCAN+rVV10 Fermi level. The range is the span of those atoms' line-ups. That span is between single sites of a thin, relaxed slab, and isn't the mean's error. In 173 test designs the innermost atoms alone moved the mean by at most about 0.25 eV.", "bulk_HSE06_and_r2SCAN_edges_seconds_on_16_CPUs": 8, "structure_relaxed_by_PET_MAD": {"cell_angstrom": [[3.38, 4.78, 0.0], [-6.76, 4.78, 0.0], [0.0, 0.0, 27.059]], "elements": ["Ca", "Ca", "Ca", "O", "O", "O", "Ca", "Ca", "Ca", "O", "O", "O", "Ca", "Ca", "Ca", "O", "O", "O", "Ca", "Ca", "Ca", "O", "O", "O", "Ca", "Ca", "Ca", "O", "O", "O", "Nb", "Nb", "Nb", "Nb", "Nb", "Nb", "Nb", "Nb", "Nb", "Nb", "Nb", "Nb", "Nb", "Nb", "Nb", "Nb", "Nb", "Nb", "Nb", "Nb", "Nb", "Nb", "Nb", "Nb"], "positions_angstrom": [[-1.693, 7.17, 5.5], [1.687, 2.391, 5.5], [-1.693, 2.391, 5.5], [-1.689, 4.779, 5.531], [-5.069, 4.779, 5.531], [1.691, 4.779, 5.531], [-3.379, 4.778, 7.042], [-3.379, 9.558, 7.042], [0.001, 4.778, 7.042], [-3.38, 7.17, 7.043], [-0.001, 2.39, 7.043], [-0.001, 7.17, 7.043], [-1.69, 7.17, 8.796], [1.69, 2.39, 8.796], [-1.69, 2.39, 8.796], [-1.69, 4.78, 8.796], [-5.07, 4.78, 8.796], [1.69, 4.78, 8.796], [-3.38, 4.781, 10.475], [-6.782, 4.78, 10.486], [0.023, 4.784, 10.486], [-3.398, 7.152, 10.486], [-0.001, 2.392, 10.499], [0.018, 7.189, 10.487], [-1.687, 7.17, 12.032], [1.682, 2.352, 12.112], [-1.68, 2.433, 12.114], [-1.611, 4.834, 12.164], [-5.147, 4.735, 12.162], [1.689, 4.783, 12.2], [0.002, 2.389, 14.906], [1.688, 4.778, 14.238], [-1.297, 4.994, 14.195], [-3.568, 6.704, 14.913], [-3.194, 2.855, 14.913], [-2.084, 9.346, 14.189], [0.61, 0.804, 16.923], [2.218, 3.246, 16.944], [-0.622, 3.965, 16.926], [-3.386, 4.776, 16.91], [1.155, 6.303, 16.943], [-1.692, 7.164, 16.895], [-0.006, 2.383, 19.228], [1.684, 4.773, 19.228], [-1.133, 5.569, 19.228], [-3.949, 6.366, 19.228], [-2.823, 3.179, 19.228], [-2.26, 8.756, 19.228], [0.557, 0.79, 21.558], [2.247, 3.179, 21.558], [-0.57, 3.976, 21.558], [-3.386, 4.773, 21.558], [1.12, 6.366, 21.558], [-1.696, 7.162, 21.558]]}, "structure_relaxed_by_DFT": {"cell_angstrom": [[3.38, 4.78, 0.0], [-6.76, 4.78, 0.0], [0.0, 0.0, 27.059]], "elements": ["Ca", "Ca", "Ca", "O", "O", "O", "Ca", "Ca", "Ca", "O", "O", "O", "Ca", "Ca", "Ca", "O", "O", "O", "Ca", "Ca", "Ca", "O", "O", "O", "Ca", "Ca", "Ca", "O", "O", "O", "Nb", "Nb", "Nb", "Nb", "Nb", "Nb", "Nb", "Nb", "Nb", "Nb", "Nb", "Nb", "Nb", "Nb", "Nb", "Nb", "Nb", "Nb", "Nb", "Nb", "Nb", "Nb", "Nb", "Nb"], "positions_angstrom": [[-1.693, 7.17, 5.5], [1.687, 2.391, 5.5], [-1.693, 2.391, 5.5], [-1.689, 4.779, 5.531], [-5.069, 4.779, 5.531], [1.691, 4.779, 5.531], [-3.379, 4.778, 7.042], [-3.379, 9.558, 7.042], [0.001, 4.778, 7.042], [-3.38, 7.17, 7.043], [-0.001, 2.39, 7.043], [-0.001, 7.17, 7.043], [-1.69, 7.17, 8.796], [1.69, 2.39, 8.796], [-1.69, 2.39, 8.796], [-1.69, 4.78, 8.796], [-5.07, 4.78, 8.796], [1.69, 4.78, 8.796], [-3.38, 4.78, 10.498], [-6.782, 4.778, 10.49], [0.022, 4.78, 10.49], [-3.394, 7.148, 10.453], [-0.0, 2.39, 10.468], [0.014, 7.191, 10.453], [-1.69, 7.169, 12.009], [1.681, 2.345, 12.092], [-1.682, 2.434, 12.093], [-1.612, 4.832, 12.154], [-5.149, 4.727, 12.155], [1.689, 4.779, 12.142], [-0.002, 2.389, 14.868], [1.687, 4.778, 14.203], [-1.254, 5.03, 14.201], [-3.639, 6.673, 14.873], [-3.124, 2.883, 14.873], [-2.13, 9.308, 14.2], [0.589, 0.799, 16.874], [2.236, 3.222, 16.881], [-0.596, 3.973, 16.874], [-3.383, 4.777, 16.875], [1.136, 6.33, 16.88], [-1.693, 7.167, 16.81], [-0.004, 2.385, 19.105], [1.686, 4.775, 19.105], [-1.131, 5.572, 19.105], [-3.947, 6.368, 19.105], [-2.821, 3.182, 19.105], [-2.257, 8.758, 19.105], [0.559, 0.792, 21.435], [2.249, 3.182, 21.435], [-0.567, 3.979, 21.435], [-3.384, 4.775, 21.435], [1.122, 6.368, 21.435], [-1.694, 7.165, 21.435]]}, "run_times": ["search of a film's placings with PET-MAD (54 atoms): 42 s on 16 vCPUs (AMD EPYC).", "r²SCAN+rVV10 relaxation of a slab, 5 runs (24 to 54 atoms): 15 to 156 s each on 16 vCPUs (AMD EPYC, Intel Xeon).", "r²SCAN+rVV10 levels of a slab (54 atoms): 40 s on 16 vCPUs (AMD EPYC)."]}